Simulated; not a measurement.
{"reaction": "[Cr(H₂O)₆]³⁺ + H₂PO₄⁻ ⇌ [Cr(H₂PO₄)(H₂O)₅]²⁺ + H₂O", "what": "Binding of H₂PO₄⁻, to give Cr(III) with 1 × phosphate, at a net charge of +2", "ligand": {"name": "phosphate", "as_a_neutral_molecule": "H₃PO₄", "SMILES_without_its_movable_protons,_and_with_its_donors_numbered": "[O-:1]P([O-:2])([O-:3])=[O:4]"}, "about": "An equilibrium in water at 25 °C and infinite dilution, of the sort that decides what wet etches, cleans and polishes dissolve and keep in solution. A complex here has one central atom, and is given in its lowest form found, with whatever number of bound waters that has. Ions and ligands are crossed to fill series, so many of these species would really precipitate, polymerise or react further, or form too slowly to be seen, and none of that is considered.", "series": ["Binding of H₂PO₄⁻, to give M(III) with 1 × phosphate, at a net charge of +2", "Binding of L, with a charge of −1, to give Cr(III) with 1 × L, at a net charge of +2", "Binding of H₂PO₄⁻, to give Cr(III) with n × phosphate, at a net charge of +3 − n"], "method": {"solvent": "There are two models of the water, both inside a continuum. The fuller one gives each solute 12 explicit outer waters, beyond any that are bound to its centre. The other has no outer waters. The continuum has no hydrogen bonds, and hydrates small or highly charged ions too weakly, so without outer waters a reaction that neutralises charge is often too favourable by many powers of ten.", "structures": "The learned potential OrbMol-v2, with a cheap continuum and corrections from DFT, searched the number of bound waters, the donors, the protons' places, the shape and the conformation. The lowest forms were then relaxed in B3LYP-D4 by PySCF, in C-PCM water with SMD's radii, with def2-SVP on H to F, def2-TZVP on heavier atoms (less the main groups' f functions), and diffuse functions on N, chalcogens and halogens. They were ranked by their free energy in ωB97M-V, the main method, less 8 kJ/mol for each bound water, which is our estimate of its gain from outer waters. The lowest was given outer waters, as were any close second and any likely form with one or two more bound waters, which may last only among outer ones. The lowest of those was then taken, by that method and the potential's vibrations, or by DFT's own where those were in doubt. It's used in every method. The model with no outer waters uses the form from which that cluster was begun, which needn't be its own lowest. Except under its clusters, a species is described below as it is with no outer waters.", "outer_waters": "The learned potential searched about 250 arrangements of the outer waters on that form, and B3LYP-D4 relaxed the whole of the likeliest cluster in which the solute keeps its protons and ligands. Its vibrations are from one-sided differences of DFT's forces, less the potential's estimate of their anharmonic error. A solute X has the chemical potential of X(H₂O)₁₂, less that of (H₂O)₁₂ at a twelfth of the liquid's concentration. One minimum so stands for the liquid's many arrangements. Bound waters may come off as it relaxes, which leaves more than 12 outer ones, and those further ones are subtracted at water's own chemical potential. The solute's conformation isn't searched again among the waters, so it may keep an inner hydrogen bond that they would really open. A free ligand, or an ion with only water's ligands, usually has the mean of two or three independent searches. Any CCSD(T) value with outer waters is ωB97M-V's, plus what CCSD(T) changes in the reaction without them, in which each proton is for this counted as H₃O⁺ less H₂O. There is none if a species has another form among the waters.", "free_energies": "All methods share the terms for nuclear motion: a rigid rotor with B3LYP-D4's unscaled harmonic vibrations, from differences of its forces, with Grimme's free-rotor entropy for modes under about 100 cm⁻¹. Small imaginary wavenumbers, which waters' nearly free turns often give, count as real. The terms include the spin's multiplicity and the symmetry number, which for a complex and its clusters is that of its donors on the nearest ideal polyhedron, halved if it's chiral and its ligand isn't. A linear complex has the whole molecule's, if that is larger. Other forms, conformers and orbital degeneracy aren't counted. Solutes are at 1 mol/L, and water is the pure liquid.", "energies": "Final energies are single points by PySCF, in the def2-TZVPD basis with density fitting, in SMD's continuum of water at 25 °C, with SMD18's radii for Br and I and at least 2 Å for each metal. Elements past Kr have def2's scalar-relativistic core potentials, and there is no other relativity, no spin–orbit coupling and no counterpoise correction. The second continuum is C-PCM, with 1.2 times the van der Waals radii (1.32 Å for H, and at least 2.4 Å for metals) and no surface tensions. The values in a vacuum are on the same structures. There most ions with two or more negative charges don't bind their last electrons, which only the basis holds in. Open shells are unrestricted. Several fillings of the centre's open shell were tried where its levels lie close.", "water": "With outer waters, a water molecule's chemical potential is the step from (H₂O)₁₂ to (H₂O)₁₃, by the means of about 16 searches of each. Without them, it's that of one molecule in the continuum, at 55.34 mol/L.", "properties": "Charges, spins and Wiberg's bond orders are of ωB97M-V's orbitals in SMD, in intrinsic atomic orbitals that are built on the free atoms' Hartree–Fock orbitals. The frontier levels are that calculation's too, where the lowest empty one is often a diffuse state, and the dipole is about the centre of mass.", "tests": "Of 464 species that were searched again with twice the starts, 13 came out over 14 kJ/mol lower with outer waters, which is 2.5 powers of ten in a constant, and 13 as much higher. The largest fall was 25 kJ/mol. Of 925 searches of outer waters on ions that had several, 1 ended over 25 kJ/mol above their middle one, or the lower of two. Such a stray is left out, but wouldn't be noticed in a complex with a ligand, which nearly always has only one. In 189 reactions with no outer waters, ωB97M-V/def2-QZVPPD was 2.9 kJ/mol from the main method on average (4.2% of their free energies' mean size). In 189 reactions with no outer waters, ωB97M-V by Psi4 was 0.9 kJ/mol from the main method on average (1.3% of their free energies' mean size).", "runs": "The runs below include those on rival forms, whose warnings needn't apply to the forms that are used."}, "results": [{"model": "with 12 outer waters", "equation": "[Cr(H₂O)₆]³⁺ + H₂PO₄⁻ ⇌ [Cr(H₂PO₄)(H₂O)₅]²⁺ + H₂O", "known_error": "Against 553 binding constants that were measured, or follow from measured constants, ωB97M-V's values with 12 outer waters were 2.5 powers of ten off on average (50% of their mean size), with a mean error of +1.8. The other methods' average misses were: PBE0-D3(BJ) 3.3, r²SCAN-D4 2.9, CCSD(T) 2.5 (on 131). Between like-charged cases that differ only in the ion or the ligand, the 2741 changes were off by 67% of their measured mean size, and 92% of the 1754 of a power of ten or more had the right sign. Within one oxidation state, the 2708 changes were off by 67% of their measured mean size, and 92% of the 1736 of a power of ten or more had the right sign. The check of ωB97M-V, whose marks were 2 powers of ten, 50% and 85%, was missed. For the 270 with a ligand that we class, like this one, as binding by one donor, the mean error was +0.3, with a standard deviation of 1.9. For the 51 with this case's charges, the mean error was +0.3, with a standard deviation of 2.1. For the 16 with this ion, the mean error was +0.8, with a standard deviation of 3.0. For the 30 with this ligand, the mean error was −0.5, with a standard deviation of 2.0.", "scatter": "Independent searches of one solute's outer waters scatter by about 6 kJ/mol, which here is a standard deviation of about 1.3 in the value.", "log₁₀ K of binding": {"ωB97M-V": 2.5, "PBE0-D3(BJ)": 2.4, "r²SCAN-D4": 1.2}, "agreement": "The 3 methods agree in sign, and span 1.3, or 52% of ωB97M-V's value. They share the structures and the model of the water, whose errors aren't in that spread."}, {"model": "with no outer waters", "equation": "[Cr(H₂O)₆]³⁺ + H₂PO₄⁻ ⇌ [Cr(H₂PO₄)(H₂O)₅]²⁺ + H₂O", "known_error": "Against 553 binding constants that were measured, or follow from measured constants, ωB97M-V's values with no outer waters were 9.3 powers of ten off on average (185% of their mean size), with a mean error of +9.3. The other methods' average misses were: PBE0-D3(BJ) 10.0, r²SCAN-D4 10.1, LC-ωPBE-D3(BJ) 10.4, CCSD(T) 9.1 (on 188). Between like-charged cases that differ only in the ion or the ligand, the 2741 changes were off by 121% of their measured mean size, and 93% of the 1754 of a power of ten or more had the right sign. Within one oxidation state, the 2708 changes were off by 120% of their measured mean size, and 93% of the 1736 of a power of ten or more had the right sign. The check of ωB97M-V, whose marks were 2 powers of ten, 50% and 85%, was missed. For the 270 with a ligand that we class, like this one, as binding by one donor, the mean error was +6.9, with a standard deviation of 5.1. For the 51 with this case's charges, the mean error was +10.5, with a standard deviation of 5.4. For the 16 with this ion, the mean error was +14.1, with a standard deviation of 9.2. For the 30 with this ligand, the mean error was +6.5, with a standard deviation of 3.8.", "log₁₀ K of binding": {"ωB97M-V": 11.1, "PBE0-D3(BJ)": 12.0, "r²SCAN-D4": 12.1, "LC-ωPBE-D3(BJ)": 11.4}, "agreement": "The 4 methods agree in sign, and span 1.0, or 9% of ωB97M-V's value. They share the structures and the model of the water, whose errors aren't in that spread.", "in_another_continuum": {"ωB97M-V in C-PCM": 19.4}}], "free_energy's_parts_kJ_per_mol": {"ωB97M-V energy in a vacuum": -1397.6, "ωB97M-V SMD solvation": 1310.5, "B3LYP-D4 nuclear motion, with spin and symmetry": 23.7, "total with no outer waters": -63.4, "ωB97M-V change to the model with outer waters": 49.2, "total with 12 outer waters": -14.2}, "species": [{"species": "[Cr(H₂O)₆]³⁺", "spin": "quartet", "spins_tried": ["quartet"], "ωB97M-V_⟨S²⟩": 3.763, "coordination_number": 6, "shape": "octahedral", "bonds_to_the_centre": [{"donor": "H₂O", "B3LYP-D4_lengths_Å": [1.988, 1.991, 1.991, 1.993, 1.995, 1.996], "ωB97M-V_bond_orders": [0.37, 0.37, 0.37, 0.37, 0.36, 0.36]}], "ωB97M-V_charges_e": {"Cr": 1.64, "H₂O, on average": 0.23}, "ωB97M-V_spin_on_the_centre": 2.94, "most_positive_proton": {"on": "O", "ωB97M-V_charge_e": 0.457, "B3LYP-D4_bond_length_Å": 0.974}, "ωB97M-V_levels_eV": {"highest filled": -12.449, "lowest empty": -0.584}, "ωB97M-V_dipole_D": 4.31, "ωB97M-V_SMD_solvation_energy_kJ_per_mol": -1988.0, "B3LYP-D4_zero_point_energy_kJ_per_mol": 400.4, "symmetry_number": 24, "searched": {"relaxations by the learned potential": 264, "constitutions ranked by DFT": 5, "forms that DFT began to relax": 3}, "its_clusters_with_outer_waters": [{"hydrogen_bonds_given_to_the_outer_waters": 12, "hydrogen_bonds_taken_from_them": 3, "ωB97M-V_charge_on_them_e": 1.01, "B3LYP-D4_bonds_to_the_centre_Å": {"H₂O": [1.98, 1.987, 1.99, 2.017, 2.017, 2.024]}, "ωB97M-V_chemical_potential_less_that_with_no_outer_waters_kJ_per_mol": -96.3}, {"hydrogen_bonds_given_to_the_outer_waters": 12, "hydrogen_bonds_taken_from_them": 2, "ωB97M-V_charge_on_them_e": 1.02, "B3LYP-D4_bonds_to_the_centre_Å": {"H₂O": [1.986, 1.995, 1.997, 2.0, 2.007, 2.009]}, "ωB97M-V_chemical_potential_less_that_with_no_outer_waters_kJ_per_mol": -104.4}, {"hydrogen_bonds_given_to_the_outer_waters": 12, "hydrogen_bonds_taken_from_them": 2, "ωB97M-V_charge_on_them_e": 1.03, "B3LYP-D4_bonds_to_the_centre_Å": {"H₂O": [1.986, 1.988, 1.999, 2.001, 2.006, 2.012]}, "ωB97M-V_chemical_potential_less_that_with_no_outer_waters_kJ_per_mol": -103.5}]}, {"species": "H₂PO₄⁻", "spin": "singlet", "the_ligands'_movable_protons_are_on": {"phosphoryl O": 2}, "most_positive_proton": {"on": "O", "ωB97M-V_charge_e": 0.425, "B3LYP-D4_bond_length_Å": 0.972}, "ωB97M-V_most_negative_donor's_charge_e": -1.15, "ωB97M-V_levels_eV": {"highest filled": -10.237, "lowest empty": 0.925}, "ωB97M-V_dipole_D": 7.3, "ωB97M-V_SMD_solvation_energy_kJ_per_mol": -314.3, "B3LYP-D4_zero_point_energy_kJ_per_mol": 95.9, "symmetry_number": 1, "searched": {"relaxations by the learned potential": 176, "constitutions ranked by DFT": 1, "forms that DFT began to relax": 2}, "its_clusters_with_outer_waters": [{"hydrogen_bonds_given_to_the_outer_waters": 2, "hydrogen_bonds_taken_from_them": 7, "ωB97M-V_charge_on_them_e": -0.21, "ωB97M-V_chemical_potential_less_that_with_no_outer_waters_kJ_per_mol": -25.5}, {"hydrogen_bonds_given_to_the_outer_waters": 2, "hydrogen_bonds_taken_from_them": 8, "ωB97M-V_charge_on_them_e": -0.24, "ωB97M-V_chemical_potential_less_that_with_no_outer_waters_kJ_per_mol": -30.9}, {"hydrogen_bonds_given_to_the_outer_waters": 2, "hydrogen_bonds_taken_from_them": 6, "ωB97M-V_charge_on_them_e": -0.21, "ωB97M-V_chemical_potential_less_that_with_no_outer_waters_kJ_per_mol": -27.9}]}, {"species": "[Cr(H₂PO₄)(H₂O)₅]²⁺", "spin": "quartet", "spins_tried": ["quartet"], "ωB97M-V_⟨S²⟩": 3.764, "coordination_number": 6, "shape": "octahedral", "opposite_each_other": ["H₂O and H₂O", "H₂O and H₂O", "H₂O and phosphoryl O of H₂PO₄"], "bonds_to_the_centre": [{"donor": "phosphoryl O of H₂PO₄", "B3LYP-D4_lengths_Å": [1.921], "ωB97M-V_bond_orders": [0.49]}, {"donor": "H₂O", "B3LYP-D4_lengths_Å": [2.0, 2.009, 2.014, 2.014, 2.021], "ωB97M-V_bond_orders": [0.37, 0.34, 0.35, 0.34, 0.32]}], "ωB97M-V_charges_e": {"Cr": 1.6, "H₂PO₄": -0.55, "H₂O, on average": 0.19}, "ωB97M-V_spin_on_the_centre": 2.93, "the_ligands'_movable_protons_are_on": {"phosphoryl O": 2}, "most_positive_proton": {"on": "O", "ωB97M-V_charge_e": 0.453, "B3LYP-D4_bond_length_Å": 0.974}, "ωB97M-V_levels_eV": {"highest filled": -11.19, "lowest empty": -0.271}, "ωB97M-V_dipole_D": 16.79, "ωB97M-V_SMD_solvation_energy_kJ_per_mol": -961.0, "B3LYP-D4_zero_point_energy_kJ_per_mol": 439.2, "symmetry_number": 4, "searched": {"relaxations by the learned potential": 660, "constitutions ranked by DFT": 37, "forms that DFT began to relax": 8}, "B3LYP-D4_harmonic_wavenumbers_cm⁻¹": "60 84 114 131 142 154 159 173 178 192 200 207 215 219 236 263 282 317 332 367 378 392 401 430 431 447 456 480 492 498 507 525 565 616 706 726 739 746 815 834 901 959 982 1018 1055 1191 1582 1590 1593 1595 1597 3154 3543 3707 3710 3714 3727 3734 3751 3756 3782 3783 3787", "B3LYP-D4_atoms_Å": "Cr 0.000 0.000 0.000; O 0.958 0.813 1.453; P 0.715 0.648 2.959; O -0.698 0.819 3.393; O 1.278 -0.825 3.232; O 1.630 1.663 3.747; O -0.418 1.771 -0.862; O 1.700 -0.033 -1.071; O -1.718 0.163 1.011; O 0.320 -1.838 0.757; O -0.939 -0.896 -1.549; H 2.531 -0.104 -0.569; H 0.753 -1.839 1.639; H 0.343 2.331 -1.097; H -1.379 -1.748 -1.381; H -1.577 0.409 1.972; H -2.309 -0.610 0.990; H 2.589 1.597 3.582; H 0.820 -2.458 0.196; H 1.754 -0.670 -1.805; H -1.053 2.344 -0.395; H -1.567 -0.352 -2.058; H 1.093 -1.190 4.116", "its_clusters_with_outer_waters": [{"hydrogen_bonds_given_to_the_outer_waters": 10, "hydrogen_bonds_taken_from_them": 3, "ωB97M-V_charge_on_them_e": 0.84, "B3LYP-D4_bonds_to_the_centre_Å": {"phosphoryl O of H₂PO₄": [1.924], "H₂O": [1.988, 1.998, 2.005, 2.019, 2.04]}, "ωB97M-V_chemical_potential_less_that_with_no_outer_waters_kJ_per_mol": -89.4}], "the_first_cluster's_B3LYP-D4_atoms_Å": "Cr 0.000 0.000 0.000; O 0.855 0.661 1.592; P 0.589 0.409 3.074; O -0.810 0.689 3.525; O 0.991 -1.120 3.268; O 1.622 1.287 3.879; O 0.390 1.755 -0.887; O 1.781 -0.634 -0.649; O -1.772 0.643 0.780; O -0.347 -1.794 0.860; O -0.964 -0.539 -1.653; H 2.376 -0.903 0.104; H 0.148 -1.916 1.696; H 1.214 2.186 -0.512; H -1.560 -1.349 -1.624; H -1.691 0.745 1.756; H -2.544 0.002 0.623; H 2.496 1.379 3.387; H -0.204 -2.609 0.292; H 1.778 -1.386 -1.305; H -0.359 2.407 -0.802; H -0.478 -0.565 -2.517; H 0.697 -1.593 4.129; O -3.725 -1.022 0.320; H -3.988 -1.493 1.126; H -3.350 -1.713 -0.278; O -0.093 -3.840 -0.776; H 0.576 -3.537 -1.438; H 0.199 -4.707 -0.456; O 0.298 -0.798 -4.028; H 0.823 -0.052 -4.360; H -0.296 -1.041 -4.757; O 2.593 2.845 0.135; H 3.011 2.329 0.862; H 3.292 2.968 -0.524; O -3.659 -3.381 -3.846; H -3.244 -4.146 -4.275; H -4.590 -3.635 -3.745; O -1.863 3.145 -0.531; H -2.115 2.398 0.050; H -1.824 3.919 0.052; O -2.485 -2.670 -1.480; H -2.905 -2.970 -2.323; H -1.774 -3.311 -1.264; O 1.641 -2.591 -2.461; H 1.218 -2.068 -3.184; H 2.458 -2.960 -2.828; O 3.268 -1.244 1.510; H 3.911 -1.969 1.496; H 2.610 -1.474 2.197; O 3.725 1.377 2.268; H 3.751 0.432 1.984; H 4.617 1.593 2.581; O -2.245 -1.068 5.026; H -1.794 -0.415 4.435; H -2.863 -1.546 4.452; O 0.145 -2.287 5.394; H 0.113 -3.252 5.299; H -0.799 -1.980 5.350"}], "run_times": ["a search by a learned potential (OrbMol-v2, with a cheap continuum), with single points by B3LYP-D4 in C-PCM water in PySCF, 3 runs (3 to 19 atoms): 18 to 192 s each on 8 vCPUs (AMD EPYC).", "relaxation of the likeliest forms by B3LYP-D4 in C-PCM water, in PySCF (19 atoms): 407 s on 8 vCPUs (AMD EPYC).", "a search by a learned potential (OrbMol-v2, with a cheap continuum), with single points and forces by B3LYP-D4 in C-PCM water in PySCF (19 atoms): 285 s on 8 vCPUs (AMD EPYC).", "relaxation of the likeliest forms by B3LYP-D4 in C-PCM water, in PySCF, 2 runs (3 to 7 atoms): 17 to 50 s each on 4 vCPUs (AMD EPYC).", "vibrations by B3LYP-D4 in C-PCM water, in PySCF, 2 runs (3 to 7 atoms): 5 to 67 s each on 4 vCPUs (AMD EPYC).", "def2-TZVPD single points in PySCF, in four functionals in SMD water, and in ωB97M-V also in C-PCM and a vacuum, 10 runs (3 to 23 atoms): 11 to 1,332 s each on 4 vCPUs (AMD EPYC).", "vibrations by B3LYP-D4 in C-PCM water, in PySCF, 2 runs (19 to 23 atoms): 349 to 1,103 s each on 16 vCPUs (AMD EPYC, Intel Xeon).", "a search of outer waters by a learned potential (OrbMol-v2, with a cheap continuum), 7 runs (43 to 59 atoms): 605 to 1,100 s each on 32 vCPUs (AMD EPYC, Intel Xeon).", "relaxation with outer waters by B3LYP-D4 in C-PCM water, in PySCF, 6 runs (43 to 55 atoms): 320 to 1,339 s each on 16 vCPUs (AMD EPYC, Intel Xeon).", "vibrations with outer waters by B3LYP-D4 in C-PCM water, in PySCF, 17 runs (43 to 59 atoms): 1,238 to 2,544 s each on 32 vCPUs (AMD EPYC, Intel Xeon).", "def2-TZVPD single points in PySCF, in three functionals in SMD water, 6 runs (43 to 55 atoms): 411 to 2,023 s each on 16 vCPUs (AMD EPYC, Intel Xeon).", "a search by a learned potential (OrbMol-v2, with a cheap continuum), with single points by B3LYP-D4 in C-PCM water in PySCF (26 atoms): 282 s on 16 vCPUs (AMD EPYC).", "relaxation of the likeliest forms by B3LYP-D4 in C-PCM water, in PySCF (23 atoms): 833 s on 16 vCPUs (AMD EPYC).", "a search by a learned potential (OrbMol-v2, with a cheap continuum), with single points and forces by B3LYP-D4 in C-PCM water in PySCF, 2 runs (23 to 26 atoms): 501 to 582 s each on 16 vCPUs (AMD EPYC).", "relaxation with outer waters by B3LYP-D4 in C-PCM water, in PySCF (59 atoms): 1,240 s on 32 vCPUs (AMD EPYC).", "def2-TZVPD single points in PySCF, in three functionals in SMD water (59 atoms): 1,571 s on 32 vCPUs (AMD EPYC)."]}